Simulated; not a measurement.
{"formula": "VWRh6", "space_group": "P-6m2", "property": "relaxed structure and formation energy", "method": {"name": "r²SCAN", "program": "dft", "known_error": "On alloys and other crystals with few anions or none in our tests, it missed measured formation enthalpies by 0.05 eV per atom and volumes by 1.5% on average. Its competing phases and elements may have used any of our builds. Put on one zero, their energies agreed within 0.13 meV per atom in nine of ten, but about one magnetic run in fifty ended in another state."}, "notes": ["A learned potential took the relaxation's first steps, and DFT finished it. No distortion of lower symmetry was looked for, except any that an order of spins or orbitals brings, so the crystal may be unstable against one.", "The values with spin–orbit coupling rest on a further run, with no atom moved. All the others leave it out.", "The hull is built from a list of measured and predicted phases of these elements, in the same method. Most of those were relaxed by a learned potential and then loosely by DFT, which in a few left the potential's cell as it was.", "In our tests the cohesive energies of 22 transition metals missed by 0.4 eV per atom on average, and a compound carries its elements' errors in proportion.", "The states at the Fermi level are averaged over about 0.1 eV.", "A label such as Rh1 counts that element's sites, in the structure's order.", "The formation energy is relative to bcc V, bcc W and fcc Rh.", "Our list of phases has no other structure of this formula, so none was compared."], "structure": {"cell": {"a": 5.427, "c": 4.31}, "sites": [["V", "1a", 0, 0, 0], ["W", "1d", "1/3", "2/3", 0.5], ["Rh", "3j", 0.5005, 0.4995, 0], ["Rh", "3k", 0.8345, 0.1655, 0.5]], "relaxed_in": "r²SCAN", "before_relaxation": {"source": "a calculated one from the Open Quantum Materials Database", "space_group": "P-6m2", "cell": {"a": 5.456, "c": 4.334}, "sites": [["V", "1a", 0, 0, 0], ["W", "1d", "1/3", "2/3", 0.5], ["Rh", "3j", 0.5005, 0.4995, 0], ["Rh", "3k", 0.8347, 0.1653, 0.5]]}}, "values": {"formation_energy_eV_per_atom": -0.356, "energy_above_hull_meV_per_atom": 0, "cohesive_energy_eV_per_atom": 6.02, "band_gap_eV": 0.0, "states_at_fermi_level_per_eV_per_atom": 0.59, "unenhanced_sommerfeld_coefficient_mJ_per_K2_per_mol_of_atoms": 1.4, "density_g_per_cm3": 12.87, "volume_Å3_per_atom": 13.74, "magnetic_order": "none", "formation_energy_with_spin_orbit_eV_per_atom": -0.352, "band_gap_with_spin_orbit_eV": 0.0, "states_at_fermi_level_with_spin_orbit_per_eV_per_atom": 0.6, "dimensions_of_bonding": 3, "is_polar": false, "nearest_neighbours_Å": {"V–Rh": 2.66, "Rh–Rh": 2.67, "W–Rh": 2.67}, "neighbours": {"V": "12 Rh (6 at 2.66 and 6 at 2.71 Å) [anticuboctahedron]", "W": "12 Rh (6 at 2.67 and 6 at 2.71 Å) [anticuboctahedron]", "Rh1": "8 Rh (4 at 2.67, 2 at 2.71 and 2 at 2.72 Å), 2 W at 2.67 Å and 2 V at 2.71 Å [anticuboctahedron]", "Rh2": "2 V at 2.66 Å, 8 Rh (4 at 2.67, 2 at 2.70 and 2 at 2.73 Å) and 2 W at 2.71 Å [anticuboctahedron]"}, "shortest_distances_of_other_pairs_Å": {"V–W": 3.8}, "lowest_mixture_of_other_formulas": [{"formula": "VRh3", "space_group": "P6_3/mmc", "share_of_atoms": 0.5, "formation_energy_eV_per_atom": -0.424, "structure_is_from": "the Materials Project"}, {"formula": "WRh3", "space_group": "P6_3/mmc", "share_of_atoms": 0.5, "formation_energy_eV_per_atom": -0.28, "structure_is_from": "the Materials Project"}], "energy_above_that_mixture_meV_per_atom": -5}, "notes_on_the_results": {"notes": ["The VRh₃ in the mixture lies 9 meV per atom below a measured form, which is in space group Pm-3m (COD 1523066).", "The relaxed crystal is itself among the listed phases, one from OQMD.", "No lower state came from starting with parallel or opposed spins."]}, "run_times": {"relaxation_and_ground_state": ["The learned potential PET-OMat, first guess at the structure, which DFT may not use (8 atoms): 13 s on 4 vCPUs (AMD EPYC).", "r²SCAN single point, 10 runs (8 atoms): from 9 s (384 k-points, light settings) to 32 s (392 k-points, spin-polarised, light settings) on 4 vCPUs (AMD EPYC), summing to 3.0 min.", "r²SCAN single point, 2 runs (16 atoms, spin-polarised, light settings): 15 s (196 k-points) and 19 s (192 k-points) on 16 vCPUs (AMD EPYC).", "r²SCAN relaxation (8 atoms, 441 k-points, 5 steps): 21 s on 4 vCPUs (AMD EPYC).", "r²SCAN relaxation (8 atoms, 972 k-points, 4 steps): 12 s on 16 vCPUs (AMD EPYC).", "r²SCAN single point with band energies (8 atoms, 576 k-points, bands at 166 k-points): 27 s on 4 vCPUs (AMD EPYC).", "r²SCAN single point with density of states (8 atoms, 189 k-points, 1,512-point k-mesh for the density of states): 19 s on 4 vCPUs (AMD EPYC).", "r²SCAN+SOC single point with density of states (8 atoms, 189 k-points, 1,512-point k-mesh for the density of states): 24 s on 16 vCPUs (AMD EPYC).", "Together these used 36 vCPU-minutes."]}}